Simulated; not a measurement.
{"formula": "Eu4B4O11F2", "space_group": "C2/c", "property": "Mössbauer parameters", "of": {"nucleus": "151Eu"}, "method": {"name": "r²SCAN", "program": "dft", "known_error": "In our tests its isomer shifts missed 26 measured ones by 1.3 mm/s on average, of a range of 14."}, "notes": ["The parameters are for atoms at rest. Velocities are for the γ ray of 21.54 keV. The coupling is eQVzz, for the ground level's tabulated quadrupole moment Q of +903 mb (Stone, IAEA, INDC(NDS)-0833, 2021). A site's number counts its element's sites in the structure's order.", "The isomer shift is against EuF₃, from the density at the nucleus by a straight line that is fitted to the measured shifts of 26 sites. It spreads the shifts of Eu(II) about half as widely again as they are measured. For Eu(III) it has held only in oxides and a fluoride. Beside Cl and Br, r²SCAN left that ion partly divalent, and its shift 4 mm/s too low. We haven't compared this nucleus's calculated couplings with measured ones.", "Spin–orbit coupling is left out, which can move the gradients at and beside Eu. In our tests it moved some heavy elements' by next to nothing, and Bi's in Bi₂Se₃ by over half.", "The gradients are those of the magnetic state, whose order, uneven filling of the orbitals or slight distortion can give a site a gradient or an asymmetry that the structure's symmetry forbids.", "The remaining notes are on the crystal's structure and ground state.", "r²SCAN puts Eu's filled 4f levels too high, which narrows the gap of a compound of divalent Eu or closes it, and its volume can be 5% too small. It also binds trivalent Eu too weakly, by about 0.6 eV for each Eu atom beyond its usual error, in our test against measurement.", "Beside the open 4f shell of trivalent Ce, Eu or Yb, the gap in r²SCAN usually opens at the 4f levels, and was 4 to 8 times too narrow in our tests on five oxides.", "r²SCAN can choose the wrong magnetic order, or give one to a crystal that really has none."], "caution": "The crystal's structure or ground state is in some doubt; see the notes after the results.", "structure": {"cell": {"a": 13.719, "b": 4.688, "c": 13.702, "beta": 90.84}, "sites": [["Eu", "8f", 0.0611, 0.0134, 0.3707], ["Eu", "8f", 0.22, 0.0125, 0.1285], ["B", "8f", 0.0929, 0.4656, 0.2139], ["B", "8f", 0.0947, 0.4558, 0.5254], ["O", "4e", 0, 0.3412, 0.25], ["O", "8f", 0.0771, 0.1707, 0.537], ["O", "8f", 0.0895, 0.3655, 0.1062], ["O", "8f", 0.1015, 0.2358, 0.7268], ["O", "8f", 0.1136, 0.4435, 0.9346], ["O", "8f", 0.1721, 0.2996, 0.2575], ["F", "8f", 0.2301, 0.0224, 0.4282]], "relaxed_in": "r²SCAN", "starting_structure": "a calculated one from the Materials Project"}, "values": {"sites": {"Eu1": {"isomer_shift_mm_per_s": 0.4, "quadrupole_coupling_mm_per_s": null}, "Eu2": {"isomer_shift_mm_per_s": 0.5, "quadrupole_coupling_mm_per_s": null}}, "mean_isomer_shift_mm_per_s": 0.4}, "ground_state": {"method": "r²SCAN", "program": "dft", "energy_above_hull_meV_per_atom": 22, "magnetic_order": "ferromagnetic"}, "notes_on_the_results": {"notes": ["At Eu1 the calculation gives a quadrupole coupling eQVzz of +18.90 mm/s, from Vzz = +15.0 at 88° to its shortest bond (to O) and η = 0.93, with Vzz in 10²¹ V/m².", "At Eu2 the calculation gives a quadrupole coupling eQVzz of −18.60 mm/s, from Vzz = −14.8 at 59° to its shortest bond (to O) and η = 0.55, with Vzz in 10²¹ V/m².", "No quadrupole coupling is given as a value, since the f shell isn't half full, and this calculation can't be relied on for which of its orbitals are filled.", "No hyperfine field is given, since in our tests at Eu and Gd its contact part was 3 to 8 times the whole measured field.", "The remaining notes are on the crystal's structure and ground state.", "Its Eu has a moment of about 6 μB, which marks it as trivalent, or nearly so. The real trivalent ion has no moment in its ground state, since its orbital moment, which is left out here, cancels its spin. r²SCAN also puts its one empty majority-spin 4f level at or just above the Fermi level, which closes any real gap or makes it far too narrow."]}, "run_times": {"this_property": ["r²SCAN single point with electric field gradients (42 atoms, 80 k-points, spin-polarised): 2.0 min on 16 vCPUs (AMD EPYC)."]}}